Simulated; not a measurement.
{"formula": "InTa2S4", "space_group": "Imm2", "property": "Bader charges", "method": {"name": "r²SCAN, with Bader's analysis of the density", "program": "our DFT code", "known_error": "In our tests on over 100 crystals, our DFT code's and VASP's mean charges of an element differed by 0.01 e in the median, and by about 0.3 e at most, in perchlorates, where our DFT code's match a calculation with all the electrons."}, "notes": ["A Bader charge is not an oxidation state: in a salt it's usually smaller, and in an alloy it also counts how the atoms share the space.", "Our own script averages the atoms' charges, and gives any maximum of the density on a bond between two like atoms of a non-metal or metalloid to those atoms.", "Electrons between the atoms, as in an electride, count as an atom's unless the density has a maximum there.", "The values leave out spin–orbit coupling."], "values": {"mean_charges_e": {"In": 0.71, "Ta": 1.76, "S": -1.06}, "mean_basin_volumes_Å3": {"In": 28.7, "Ta": 13.0, "S": 23.9}}, "structure": {"cell": {"a": 3.349, "b": 15.985, "c": 5.794}, "sites": [["In", "2a", 0, 0, 0], ["Ta", "4d", 0, 0.2505, 0.0315], ["S", "4d", 0, 0.153, 0.698], ["S", "4d", 0, 0.3464, 0.6982]], "relaxed_in": "r²SCAN", "starting_structure": "a calculated one from the Materials Project"}, "ground_state": {"method": "r²SCAN", "program": "our DFT code", "energy_above_hull_meV_per_atom": 1, "magnetic_order": "none"}, "notes_on_the_results": {"notes": ["The basins leave out 3% of the cell, where the density is under 0.001 electrons per bohr³."]}, "run_times": {"this_property": ["Our DFT code, r²SCAN single point with Bader charges (7 atoms, 768 k-points): 36 s on 4 vCPUs (AMD EPYC)."]}}